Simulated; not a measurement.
{"formula": "C6H5Cl3Se", "space_group": "P-1", "property": "spin–orbit splittings at the band edges", "method": {"name": "r²SCAN with spin–orbit coupling", "program": "dft", "known_error": "In our tests on 11 semiconductors with no atom heavier than tellurium, r²SCAN's split-off energies were typically 5% under the measured ones (in Carrier and Wei, arXiv:cond-mat/0403409), while its gaps are usually too narrow, and its spin splittings have had only one test against measurement (Sakano et al., arXiv:1205.3005)."}, "notes": ["The bands, and so the gap, were made self-consistent with spin–orbit coupling, with no atom moved.", "The crystal has an inversion, which with time reversal keeps every level twofold, so no band's spins are split.", "Coordinates of k are in the reciprocal axes of the conventional cell.", "The remaining notes are on the crystal's structure and ground state.", "The gap in r²SCAN+rVV10 is typically 20 to 30% too narrow, by our tests."], "structure": {"cell": {"a": 7.062, "b": 8.495, "c": 13.65, "alpha": 99.02, "beta": 92.88, "gamma": 90.56}, "sites": [["C", "2i", 0.1424, 0.2941, 0.2966], ["C", "2i", 0.1412, 0.2957, 0.3985], ["C", "2i", 0.1464, 0.1503, 0.2322], ["C", "2i", 0.1508, 0.0102, 0.2722], ["C", "2i", 0.1524, 0.0089, 0.3739], ["C", "2i", 0.1473, 0.1536, 0.437], ["C", "2i", 0.3488, 0.895, 0.7001], ["C", "2i", 0.3479, 0.5699, 0.6242], ["C", "2i", 0.3461, 0.6236, 0.7255], ["C", "2i", 0.3452, 0.7843, 0.7649], ["C", "2i", 0.3522, 0.6824, 0.5606], ["C", "2i", 0.3542, 0.8442, 0.5985], ["H", "2i", 0.1387, 0.4047, 0.2666], ["H", "2i", 0.1344, 0.4084, 0.4478], ["H", "2i", 0.1456, 0.1493, 0.1528], ["H", "2i", 0.1571, 0.8984, 0.4037], ["H", "2i", 0.1479, 0.1549, 0.5166], ["H", "2i", 0.3487, 0.021, 0.7296], ["H", "2i", 0.3469, 0.444, 0.5949], ["H", "2i", 0.3422, 0.824, 0.8441], ["H", "2i", 0.3542, 0.643, 0.4811], ["H", "2i", 0.3609, 0.9316, 0.5487], ["Se", "2i", 0.1545, 0.8081, 0.1814], ["Se", "2i", 0.349, 0.4696, 0.8178], ["Cl", "2i", 0.0988, 0.133, 0.9154], ["Cl", "2i", 0.0786, 0.3128, 0.7011], ["Cl", "2i", 0.1275, 0.5913, 0.913], ["Cl", "2i", 0.3743, 0.8921, 0.0857], ["Cl", "2i", 0.4201, 0.7166, 0.3002], ["Cl", "2i", 0.3967, 0.411, 0.0923]], "relaxed_in": "r²SCAN+rVV10", "starting_structure": "a measured one from the Crystallography Open Database"}, "values": {"r²SCAN_gap_without_the_coupling_eV": 2.37, "r²SCAN_gap_with_the_coupling_eV": 2.36, "valence_top_at": "Γ", "conduction_bottom_at": "zone-boundary point k = (0, 0, 0.5)", "valence_spin_splitting_meV": 0, "valence_spin_splitting_coefficient_α_eV_Å": 0, "conduction_spin_splitting_meV": 0, "conduction_spin_splitting_coefficient_α_eV_Å": 0}, "ground_state": {"method": "r²SCAN+rVV10", "program": "dft", "energy_above_hull_meV_per_atom": 180, "magnetic_order": "none"}, "notes_on_the_results": {"notes": ["Without the coupling, neither edge is a threefold level that lies clear of the other bands, so no split-off energy is given."]}, "run_times": {"this_property": ["r²SCAN single point, 2 runs (60 atoms): 12 s (18 k-points) and 33 s (60 k-points) on 16 vCPUs (AMD EPYC).", "r²SCAN single point with band energies, 2 runs (60 atoms, 18 k-points): 18 s (bands at 15 k-points) and 33 s (bands at 64 k-points) on 16 vCPUs (AMD EPYC).", "r²SCAN+SOC single point with band energies (60 atoms, 18 k-points, with a search for the band edges over many further k-points): 51 s on 16 vCPUs (AMD EPYC).", "Together these used 39 vCPU-minutes."]}}